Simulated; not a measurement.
{"formula": "MgIn15Sn4", "space_group": "P4/mmm", "property": "relaxed structure and formation energy", "method": {"name": "r²SCAN", "program": "dft", "known_error": "On alloys and other crystals with few anions or none in our tests, it missed measured formation enthalpies by 0.05 eV per atom and volumes by 1.5% on average. Its competing phases and elements may have used any of our builds. Put on one zero, their energies agreed within 0.13 meV per atom in nine of ten, but about one magnetic run in fifty ended in another state."}, "notes": ["The hull is built from a list of measured and predicted phases of these elements, in the same method. Most of those were relaxed by a learned potential and then loosely by DFT, which in a few left the potential's cell as it was.", "The states at the Fermi level are averaged over about 0.1 eV.", "A label such as In1 counts that element's sites, in the structure's order.", "The formation energy is relative to hcp Mg, tetragonal In and grey Sn.", "Our list of phases has no other structure of this formula, so none was compared.", "r²SCAN puts grey tin, the reference for Sn, about 0.1 eV per atom too far below white tin, the metal (against the real difference in Mehl et al., arXiv:2010.07168). So a metal's formation energy can be about 0.1 eV too high for each Sn atom, as our fit to measured intermetallics also finds, with a wide scatter. That changes its energy above the hull only where elemental Sn is a competing phase."], "structure": {"cell": {"a": 4.489, "c": 25.995}, "sites": [["Mg", "1a", 0, 0, 0], ["In", "1c", 0.5, 0.5, 0], ["In", "2e", 0, 0.5, 0.5], ["In", "2h", 0.5, 0.5, 0.1892], ["In", "2h", 0.5, 0.5, 0.3947], ["In", "4i", 0, 0.5, 0.0928], ["In", "4i", 0, 0.5, 0.2959], ["Sn", "2g", 0, 0, 0.199], ["Sn", "2g", 0, 0, 0.4012]], "relaxed_in": "r²SCAN", "before_relaxation": {"source": "a calculated one from the Alexandria database", "space_group": "P4/mmm", "cell": {"a": 4.493, "c": 26.651}, "sites": [["Mg", "1a", 0, 0, 0], ["In", "1c", 0.5, 0.5, 0], ["In", "2e", 0, 0.5, 0.5], ["In", "2h", 0.5, 0.5, 0.1961], ["In", "2h", 0.5, 0.5, 0.3984], ["In", "4i", 0, 0.5, 0.0956], ["In", "4i", 0, 0.5, 0.299], ["Sn", "2g", 0, 0, 0.1971], ["Sn", "2g", 0, 0, 0.4005]]}}, "values": {"formation_energy_eV_per_atom": 0.035, "energy_above_hull_meV_per_atom": 69, "cohesive_energy_eV_per_atom": 2.5, "band_gap_eV": 0.0, "states_at_fermi_level_per_eV_per_atom": 0.45, "unenhanced_sommerfeld_coefficient_mJ_per_K2_per_mol_of_atoms": 1.05, "density_g_per_cm3": 7.04, "volume_Å3_per_atom": 26.2, "magnetic_order": "none", "formation_energy_with_spin_orbit_eV_per_atom": 0.036, "band_gap_with_spin_orbit_eV": 0.0, "states_at_fermi_level_with_spin_orbit_per_eV_per_atom": 0.45, "dimensions_of_bonding": 3, "is_polar": false, "nearest_neighbours_Å": {"In–In": 3.17, "Mg–In": 3.17, "In–Sn": 3.18}, "neighbours": {"Mg": "12 In (4 at 3.17 and 8 at 3.29 Å) [cuboctahedron]", "In1": "4 Mg at 3.17 Å and 8 In at 3.29 Å [cuboctahedron]", "In2": "8 In (4 at 3.17 and 4 at 3.54 Å) and 4 Sn at 3.41 Å [cuboctahedron]", "In3 and In4": "4 Sn at 3.18 Å and 8 In at 3.37 to 3.57 Å [cuboctahedron]", "In5": "8 In (4 at 3.17, 2 at 3.29 and 2 at 3.37 Å), 2 Mg at 3.29 Å and 2 Sn at 3.56 Å [cuboctahedron]", "In6": "8 In (4 at 3.17, 2 at 3.41 and 2 at 3.57 Å) and 4 Sn (2 at 3.37 and 2 at 3.54 Å) [cuboctahedron]", "Sn1 and Sn2": "12 In at 3.18 to 3.56 Å [cuboctahedron]"}, "lowest_mixture_of_other_formulas": [{"formula": "In", "space_group": "Cmce", "share_of_atoms": 0.75, "formation_energy_eV_per_atom": -0.019, "lies_below_the_elements_reference": true, "structure_is_by_analogy": true}, {"formula": "Sn", "share_of_atoms": 0.175}, {"formula": "Mg2Sn", "space_group": "Fm-3m", "share_of_atoms": 0.075, "formation_energy_eV_per_atom": -0.26, "structure_is_from": "the Materials Project"}], "energy_above_that_mixture_meV_per_atom": 69}, "notes_on_the_results": {"notes": ["DFT reaches this structure both by itself and after a learned potential has taken the relaxation's first steps. No distortion of lower symmetry was looked for, except any that an order of spins or orbitals brings, so the crystal may be unstable against one.", "The values with spin–orbit coupling rest on a further run, with no atom moved. All the others leave it out. The coupling's change in the states at the Fermi level is only rough, above all near a band's edge, since its tetrahedra aren't corrected for the bands' curvature.", "No lower state came from starting with parallel or opposed spins."]}, "run_times": {"relaxation_and_ground_state": ["The learned potential PET-MAD, first guess at the structure, which DFT may not use (20 atoms): 19 s on 4 vCPUs (AMD EPYC).", "r²SCAN single point, 4 runs (20 atoms): from 17 s (64 k-points, light settings) to 44 s (25 k-points, spin-polarised) on 4 vCPUs (Intel Xeon), summing to 2.1 min.", "r²SCAN single point, 7 runs (spin-polarised, light settings): from 6 s (20 atoms, 64 k-points) to 24 s (40 atoms, 32 k-points) on 16 vCPUs, summing to 1.9 min.", "r²SCAN relaxation, 5 runs (20 atoms): from 7 s (36 k-points, 5 steps) to 39 s (72 k-points, 13 steps) on 16 vCPUs, summing to 1.9 min.", "r²SCAN single point with band energies (20 atoms, 98 k-points, bands at 75 k-points): 14 s on 16 vCPUs (AMD EPYC).", "r²SCAN single point with density of states (20 atoms, 50 k-points, 400-point k-mesh for the density of states): 12 s on 16 vCPUs (AMD EPYC).", "r²SCAN+SOC single point with density of states (20 atoms, 50 k-points, 400-point k-mesh for the density of states): 31 s on 16 vCPUs (AMD EPYC).", "Together these used 86 vCPU-minutes."]}}